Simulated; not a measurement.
{"formula": "NbP2Se6", "space_group": "P1", "property": "dielectric response", "method": {"name": "r²SCAN+rVV10 finite displacements for the vibrations and the Born charges, by forces and Berry phases, and HSE06 perturbation theory for the electronic permittivity, at 0 K, in its magnetic order", "program": "dft", "known_error": "In our tests of this method on magnetic insulators in which HSE06 gave a value, most of them with a U, the electronic permittivity was typically 5% from the measured one (12 crystals, whose mean errors reached 10%), and the static one typically 7% (15, many measured at room temperature, whose mean errors reached 21%), but no tested crystal was made of layers or chains or had a moment on a 4d or 5d metal."}, "notes": ["Perturbation theory here doesn't take r²SCAN with spin, so the electronic permittivity is HSE06's, on the same structure.", "The indices and the reflectance, at normal incidence, hold well below the gap and above the vibrations, and the polarisability is by Clausius and Mossotti's relation. A single permittivity is a mean over directions, and the single index and the reflectance follow from the mean electronic permittivity. The principal indices are listed lowest first, and the birefringence is their spread.", "Tensors have x along a and y in the plane of a and b, and a Born tensor is that of the atom at its site's listed position, with a row for each direction of the field. An element's sites are numbered in the structure's order.", "The listed frequencies are harmonic, at Γ and transverse, with each degenerate set given once. Stability away from Γ wasn't calculated.", "The static permittivity is for a cell that keeps its shape, so it leaves out any part from a piezoelectric strain.", "The remaining notes are on the crystal's structure and ground state.", "Without a U, the gap in r²SCAN+rVV10 of a compound with moments on an open d shell can be several times too narrow.", "r²SCAN+rVV10 can choose the wrong magnetic order, or give one to a crystal that really has none."], "caution": "Some of these results are doubtful; see the notes after them.", "values": {"static_permittivity": 13.0, "electronic_permittivity": 8.39, "ionic_permittivity": 4.57, "refractive_index": 2.9, "principal_refractive_indices": [2.457, 3.073, 3.114], "birefringence": 0.656, "reflectance_below_the_gap": 0.237, "electronic_polarisability_Å3_per_formula_unit": 39.2, "static_permittivity_tensor": [[18.0, -0.1, 1.2], [-0.1, 14.0, -0.09], [1.2, -0.09, 6.87]], "electronic_permittivity_tensor": [[9.42, -0.03, 0.28], [-0.03, 9.69, -0.02], [0.28, -0.02, 6.06]], "born_charges_e": [{"site": "Nb", "mean": 3.89, "tensor": [[4.92, -0.07, 1.55], [0.02, 3.75, -0.12], [0.51, -0.05, 3.02]]}, {"site": "P1", "mean": 2.23, "tensor": [[3.5, -1.79, 0.09], [1.18, 3.09, 0.13], [0.32, 0.07, 0.1]]}, {"site": "P2", "mean": 2.26, "tensor": [[3.46, 1.79, 0.05], [-1.29, 3.01, -0.11], [0.2, -0.05, 0.32]]}, {"site": "Se1", "mean": -1.27, "tensor": [[-1.07, -0.3, -0.03], [-0.38, -2.13, 1.04], [0.17, 0.46, -0.62]]}, {"site": "Se2", "mean": -1.57, "tensor": [[-2.84, 0.94, -0.94], [0.92, -1.36, 0.6], [-0.6, 0.03, -0.5]]}, {"site": "Se3", "mean": -1.37, "tensor": [[-2.05, 0.52, 0.16], [0.7, -1.45, -0.53], [-0.11, -0.25, -0.62]]}, {"site": "Se4", "mean": -1.2, "tensor": [[-1.09, 0.36, 0.03], [0.4, -2.04, -0.96], [0.14, -0.56, -0.48]]}, {"site": "Se5", "mean": -1.58, "tensor": [[-2.79, -0.93, -0.99], [-0.85, -1.33, -0.62], [-0.53, -0.04, -0.63]]}, {"site": "Se6", "mean": -1.39, "tensor": [[-2.05, -0.53, 0.06], [-0.71, -1.53, 0.57], [-0.1, 0.39, -0.58]]}], "infrared_active_frequencies_cm-1": [63, 66, 71, 79, 83, 100, 124, 124, 134, 140, 141, 166, 167, 174, 196, 207, 215, 220, 300, 409, 411, 443, 444, 499], "permittivity_that_each_adds": [0.05, 0.05, 0.04, 0.11, 1.2, 0.13, 0.25, 0.1, 0.02, 0.09, 0.0, 0.0, 0.03, 0.06, 0.97, 0.64, 0.02, 0.17, 0.03, 0.24, 0.06, 0.29, 0.03, 0.0], "other_optical_frequencies_cm-1": [], "highest_polar_longitudinal_frequency_cm-1": 499}, "structure": {"cell": {"a": 6.322, "b": 6.403, "c": 7.506, "alpha": 65.15, "beta": 65.25, "gamma": 60.44}, "sites": [["Nb", "1a", 0, 0, 0], ["P", "1a", 0.6291, 0.5879, 0.1646], ["P", "1a", 0.7304, 0.6987, 0.8297], ["Se", "1a", 0.0848, 0.3825, 0.7405], ["Se", "1a", 0.2516, 0.8746, 0.2546], ["Se", "1a", 0.4156, 0.7461, 0.7475], ["Se", "1a", 0.6155, 0.2143, 0.2565], ["Se", "1a", 0.796, 0.0425, 0.7402], ["Se", "1a", 0.9247, 0.5764, 0.2484]], "relaxed_in": "r²SCAN+rVV10", "starting_structure": "a calculated one from the Alexandria database"}, "ground_state": {"method": "r²SCAN+rVV10", "program": "dft", "energy_above_hull_meV_per_atom": 41, "magnetic_order": "ferromagnetic", "kind_of_order_is_decided_in_this_method": false}, "notes_on_the_results": {"notes": ["Light that passes straight through the layers has indices of 3.067 and 3.114, which differ by 0.047.", "For a field straight across the layers the static permittivity is 6.87. Of the 4.57 that the ions add to the mean permittivity, 1.20 comes from the vibration at 83 cm⁻¹ (kinetic energy 77% Se and 20% Nb), 0.97 from that at 196 cm⁻¹ (58% Se and 41% Nb) and 0.64 from that at 207 cm⁻¹ (60% Nb and 39% Se). The lowest vibration that adds 0.1 or more is at 79 cm⁻¹ (98% Se), and adds 0.11. The polar vibrations' mean frequency, weighted by what each adds and taken over inverse squares, is 123 cm⁻¹.", "The lowest optical vibration's kinetic energy is 90% Se, and the highest one's 97% P.", "Where the gap without exact exchange is narrow or closed, as it is here, HSE06's electronic permittivity can be far off.", "Whether it has a gap depends on its magnetic state, since it is a metal in at least one other that was tried.", "For comparison, the crystal was relaxed again and calculated wholly in PBEsol, with a U of 3.5 eV on Nb, without dispersion forces. Its volume there is 1.0% larger. Its gap on the k-mesh is then 0.87 eV. That gives a mean electronic permittivity of 9.92 and a static one of 14.4, with the lowest vibration at 51 cm⁻¹. That relaxation, and any run in PBEsol with phonons or Berry phases, count in this record's times, but not in its values.", "The remaining notes are on the crystal's structure and ground state.", "The crystal's relaxation began in space group R3 with 9 atoms in the primitive cell, and didn't keep that symmetry.", "The magnetic order is undecided, since an order that lay near or below parallel spins in rougher runs has no final run on this structure."]}, "run_times": {"this_property": ["r²SCAN+rVV10 finite-difference Γ-point phonons with their ground state (9 atoms, 180 k-points, spin-polarised): 25 min on 16 vCPUs (Intel Xeon).", "r²SCAN+rVV10 single point with Berry-phase polarisation, 55 runs (9 atoms, 180 k-points, spin-polarised): 22 to 58 s each on 16 vCPUs (Intel Xeon), summing to 36 min.", "HSE06 single point (9 atoms, 48 k-points, spin-polarised): 70 s on 16 vCPUs (Intel Xeon).", "HSE06 DFPT permittivity and Born charges with their ground state (9 atoms, 48 k-points, further k-points of its own for the field's response, spin-polarised): 29 min on 32 vCPUs (Intel Xeon).", "PBEsol+U single point, 4 runs (spin-polarised): from 31 s (9 atoms, 180 k-points) to 2.2 min (36 atoms, 72 k-points) on 16 vCPUs, summing to 4.8 min.", "PBEsol+U search for the lowest filling of the orbitals (36 atoms, 6 k-points, spin-polarised, light settings): 5.2 min on 16 vCPUs (Intel Xeon).", "PBEsol+U relaxation, 2 runs (36 atoms, spin-polarised): 2.4 min (50 k-points, 2 steps) and 4.8 min (24 k-points, 10 steps) on 16 vCPUs (Intel Xeon).", "PBEsol+U single point with band energies, 3 runs (9 atoms, 180 k-points, spin-polarised): from 24 s (bands at 30 k-points) to 65 s (bands at 343 k-points) on 16 vCPUs (Intel Xeon), summing to 2.0 min.", "PBEsol+U DFPT Γ-point phonons, permittivity and Born charges with their ground state (9 atoms, 100 k-points, further k-points of its own for the field's response, spin-polarised): 4.2 min on 16 vCPUs (Intel Xeon).", "Together these used 38 vCPU-hours."]}}